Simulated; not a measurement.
{"formula": "YNbGa", "space_group": "P4/nmm", "property": "orbital make-up of the electronic states", "method": {"name": "r²SCAN, with Löwdin's projections of the states", "program": "our DFT code", "known_error": "In our tests on 61 crystals, our DFT code and VASP agreed within 0.05 eV on a centre and 1 point on a share nine times in ten, but another choice of orbitals often changes a share by 10 to 60% of itself, and typically moves a centre by 0.1 eV, or by 0.3 for an early metal's d and 0.7 for a metal's p."}, "notes": ["Our DFT code projects the states on free atoms' orbitals, made orthogonal by Löwdin's method, and our own script averages over energy, so counts and shares are approximate.", "A shell's centre is the mean energy of the middle 80% of its filled states, over all its element's atoms, and its marks are the means around their 10% and 90% points. Its count includes its share of the bonds, so a formally empty shell has one too.", "Energies are from the Fermi level, and states are counted down to −17 eV. A shell may have gaps between its marks, so its centre is a mean and needn't be a level. Weight in a distant band can pull a mark far out, and the centre too.", "Densities of states are of both spins, and are converged to about 5%, except beside narrow peaks and in dips. Those at the Fermi level are averaged over about 0.1 eV, so beside a steep edge they take in its tail.", "The rest of the states lies in shells that aren't named, such as most elements' outer s, or in no orbital, as between the atoms. Most metals' empty p shells aren't projected on, so their neighbours' counts and shares take in part of that weight.", "The d shell of Y is wide enough to take in part of the neighbours' states, so its weight in the filled states and at the Fermi level can be too high."], "structure": {"origin_choice": 2, "cell": {"a": 4.045, "c": 8.015}, "sites": [["Y", "2c", 0.25, 0.25, 0.3394], ["Nb", "2a", 0.75, 0.25, 0], ["Ga", "2c", 0.25, 0.25, 0.7534]], "relaxed_in": "r²SCAN", "starting_structure": "a calculated one from the Alexandria database"}, "values": {"filled_shells": {"Y 4d": {"electrons_per_atom": 1.9, "centre_eV": -1.68, "lower_mark_eV": -5.4, "upper_mark_eV": -0.4}, "Nb 4d": {"electrons_per_atom": 4.2, "centre_eV": -1.5, "lower_mark_eV": -3.9, "upper_mark_eV": -0.4}, "Ga 4s": {"electrons_per_atom": 1.1, "centre_eV": -6.41, "lower_mark_eV": -7.2, "upper_mark_eV": -4.0}, "Ga 4p": {"electrons_per_atom": 2.5, "centre_eV": -1.75, "lower_mark_eV": -3.3, "upper_mark_eV": -0.5}}, "states_at_the_fermi_level_per_eV_per_atom": 0.41, "mean_states_per_eV_per_atom_in_ranges_from_the_fermi_level": {"−1.5 to 0 eV": 1.08, "−0.3 to 0 eV": 0.55, "0 to 0.3 eV": 0.67, "0 to 1.5 eV": 0.59}, "shares_at_the_fermi_level_percent": {"Nb 4d": 44, "Y 4d": 32, "Ga 4p": 19, "Ga 4s": 1, "the rest": 5}, "states_at_the_fermi_level_per_eV_per_atom_of_its_element": {"Y 4d": 0.38, "Nb 4d": 0.53, "Ga 4s": 0.007, "Ga 4p": 0.23}}, "ground_state": {"method": "r²SCAN", "program": "our DFT code", "energy_above_hull_meV_per_atom": 33, "magnetic_order": "none"}, "notes_on_the_results": {"notes": ["Within 1.5 eV of the Fermi level the density of states, per eV and atom and averaged over about 0.1 eV, is highest (1.76) at −0.80 eV. It stays above half of that from −1.33 to −0.43 eV. Within 1.5 eV of the Fermi level it is lowest (0.35) at +1.20 eV."]}, "run_times": {"this_property": ["Our DFT code, r²SCAN single point with density of states (6 atoms, 405 k-points, 2,048-point k-mesh for the density of states): 29 s on 4 vCPUs (AMD EPYC)."]}}